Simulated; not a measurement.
{"formula": "Mo3Cr4", "space_group": "I4/mmm", "property": "magnetic ground state among collinear orders", "method": {"name": "r²SCAN", "program": "dft", "known_error": "On metals of V to Ni other than oxides and halides in our tests, it told rightly whether a magnet has a net moment or is an antiferromagnet in 82 of 96, made strong magnets' net moments 14% too large on average, and gave moments to 13 of 22 that have no magnetic order. Its competing phases and elements may have used any of our builds. Put on one zero, their energies agreed within 0.13 meV per atom in nine of ten, but about one magnetic run in fifty ended in another state."}, "notes": ["The moments are spins alone, and a site's is that within a sphere whose radius is about 0.4 of its atom's shortest bond.", "A label such as Mo1 counts that element's sites, in the structure's order.", "r²SCAN puts the magnetic metals Cr, Fe and Co too low in energy beside many of their compounds, so one that has been made can seem unstable, most of all where that element is among its competing phases.", "Plain r²SCAN's moments in the antiferromagnetic metals that we tested were about right where the measured ones are large, but 1 to 2 μB too high where those are about 2 μB or less. Plain r²SCAN also gives moments, small or large, to many metals that have no magnetic order."], "caution": "Some of these results are doubtful; see the notes after them.", "structure": {"cell": {"a": 3.049, "c": 21.125}, "sites": [["Mo", "2a", 0, 0, 0], ["Mo", "4e", 0, 0, 0.287], ["Cr", "4e", 0, 0, 0.1415], ["Cr", "4e", 0, 0, 0.4299]], "relaxed_in": "r²SCAN", "starting_structure": "a calculated one from the Alexandria database"}, "values": {"magnetic_order": "antiferromagnetic", "kind_of_order_is_decided_in_this_method": true, "net_moment_μB_per_formula_unit": 0.0, "site_moments_μB": {"Mo1": [1.08, -1.08], "Mo2": [0.69, -0.69], "Cr1": [2.11, -2.11], "Cr2": [2.04, -2.04]}, "list_of_orders": [{"order": "the ground state's order (spins opposed in all of the Cr2–Mo1 pairs at 2.62 Å, all of the Cr1–Cr2 pairs at 2.63 Å and all of the Cr1–Cr1 pairs at 5.07 Å)", "energy_meV_per_magnetic_atom": -199}, {"order": "spins opposed in all of the Cr2–Mo1 pairs at 2.62 Å, all of the Cr1–Cr2 pairs at 2.63 Å and none of the Cr1–Cr1 pairs at 5.07 Å", "energy_meV_per_magnetic_atom": -135}, {"order": "spins opposed in all of the Cr1–Cr2 pairs at 2.63 Å and all of the Cr1–Cr1 pairs at 5.07 Å (no moment on Mo)", "energy_meV_per_magnetic_atom": -97}, {"order": "no moments", "energy_meV_per_magnetic_atom": 0}]}, "ground_state": {"method": "r²SCAN", "program": "dft", "energy_above_hull_meV_per_atom": 152}, "notes_on_the_results": {"notes": ["By their coarse meshes of k-points, the list's energies can be several meV off.", "Spins are opposed in all of the Cr2–Mo1 pairs at 2.62 Å and in all of the Cr1–Cr2 pairs at 2.63 Å. The spins form alternating (100) layers, 1.5 Å apart.", "This is the lowest state found from 32 collinear starts. The list's distances and energies, per magnetic atom, are from rougher runs with fewer k-points, on one structure close to the final one. With the two compared states relaxed and with the full k-points, this state lies 129 meV per magnetic atom below the state without moments. The atoms that count as magnetic here are 1/3 of the Mo and all of the Cr."]}}